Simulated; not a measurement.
{"formula": "Zr2ON2", "space_group": "P1", "property": "point defect", "of": {"defect": "interstitial Zr"}, "method": {"name": "r²SCAN supercell at one k-point, searched from several starting structures in PBEsol, relaxed in VASP, given its energies by single points in our DFT code, corrected for its size, and set against HSE06's band edges", "program": "VASP 6.6.1 for the supercells' structures, with our DFT code for their energies, our DFT code for the band edges and the permittivity, our DFT code for the search for higher spins, and pydefect 0.10.1 for the correction", "known_error": "This sort of defect wasn't checked systematically, but donors' levels deeper than 0.1 eV were 0.4 eV from measured ones on average, and anion vacancies' 0.6 eV; formation energies were 0.5 eV off for Schottky and Frenkel pairs, nearly all in halides, and a like calculation of neutral oxygen vacancies was 0.8 eV off. All those tests but the oxygen vacancies' had VASP's energies for the supercells, and not our DFT code's. For those energies the cells weren't relaxed again in our DFT code, which would usually change the energies only slightly. A capture's relaxation and emission peak are more sensitive to that."}, "notes": ["Charges from +4 to 0 were calculated, in a supercell of 80 atoms whose images lie 10.1 Å apart. There, at one mean-value k-point, away from Γ, VASP relaxed 14 defect structures with PBEsol, and then, with r²SCAN, the best at each charge that the defect held. A relaxation stops, often at its first step in the second functional, once it is predicted to gain under 4 meV more in the first or 8 meV in the second, and that gain is counted. One that runs out of steps may have up to 50 meV left. The size correction (after Kumagai and Oba) uses a static permittivity of 26 to 30 by axis.", "The remaining notes are on the crystal's structure and ground state.", "The gap in r²SCAN is typically 20 to 30% too narrow, by our tests."], "caution": "Some of these results are doubtful; see the notes after them.", "values": {"host_band_gap_eV": 2.65, "stable_charges": null, "transition_levels": [{"charges": "+4/+3", "above_valence_band_eV": 1.49, "below_conduction_band_eV": 1.16}, {"charges": "+3/+2", "above_valence_band_eV": null, "below_conduction_band_eV": null}, {"charges": "+2/+1", "above_valence_band_eV": null, "below_conduction_band_eV": null}, {"charges": "+1/0", "above_valence_band_eV": null, "below_conduction_band_eV": null}], "formation_energy_with_fermi_level_at_valence_band_top_eV": {"+4": -1.14, "+3": 0.36, "+2": 2.23, "+1": null, "0": 6.92}, "formation_energy_with_fermi_level_in_mid_gap_eV": 4.16, "growth_for_these_energies": {"favours_the_defect": "most", "chemical_potentials_from_elements_at_0_K_eV": {"Zr": -2.82}, "in_equilibrium_with": ["solid ZrN from our own calculations", "solid ZrO₂ from the Materials Project"]}, "opposite_growth": {"chemical_potentials_from_elements_at_0_K_eV": {"Zr": -2.89}, "in_equilibrium_with": ["N₂ gas at 1000 K and 1 bar", "solid ZrO₂ from the Materials Project"], "adds_to_formation_energy_eV": 0.07}, "unpaired_electrons": {"+4": 0, "+3": 1, "+2": 0, "+1": null, "0": null}, "capture_of_a_carrier": {"charge_before": 3, "captures": "hole", "zero_phonon_line_eV": 1.49, "relaxation_energy_eV": 0.5, "mean_phonon_energy_meV": null, "huang_rhys_factor": null, "classical_barrier_to_nonradiative_capture_eV": null, "emission_peak_if_radiative_eV": 0.99, "emission_width_at_300_K_eV": 0.46}}, "structure": {"cell": {"a": 8.784, "b": 8.788, "c": 8.79, "alpha": 109.63, "beta": 109.41, "gamma": 109.35}, "sites": [["Zr", "1a", 0, 0, 0], ["Zr", "1a", 0.0012, 0.4944, 0.5106], ["Zr", "1a", 0.0302, 0.2719, 0.8198], ["Zr", "1a", 0.21, 0.2385, 0.5383], ["Zr", "1a", 0.2387, 0.0142, 0.7858], ["Zr", "1a", 0.2442, 0.5279, 0.2992], ["Zr", "1a", 0.2882, 0.8159, 0.0389], ["Zr", "1a", 0.4627, 0.7696, 0.749], ["Zr", "1a", 0.4892, 0.0564, 0.5672], ["Zr", "1a", 0.5119, 0.5708, 0.0764], ["Zr", "1a", 0.529, 0.2729, 0.3287], ["Zr", "1a", 0.7157, 0.7443, 0.5426], ["Zr", "1a", 0.7391, 0.5291, 0.7797], ["Zr", "1a", 0.7413, 0.0186, 0.2923], ["Zr", "1a", 0.7876, 0.3154, 0.0439], ["Zr", "1a", 0.9616, 0.7697, 0.2564], ["O", "1a", 0.0242, 0.7512, 0.0315], ["O", "1a", 0.2342, 0.5567, 0.0456], ["O", "1a", 0.2908, 0.3005, 0.824], ["O", "1a", 0.4725, 0.4809, 0.2714], ["O", "1a", 0.5227, 0.0641, 0.8366], ["O", "1a", 0.7342, 0.2477, 0.2363], ["O", "1a", 0.7813, 0.2852, 0.7797], ["O", "1a", 0.9894, 0.0372, 0.2551], ["N", "1a", 0.0071, 0.2542, 0.0601], ["N", "1a", 0.0186, 0.5684, 0.2999], ["N", "1a", 0.2052, 0.7559, 0.7557], ["N", "1a", 0.2159, 0.9833, 0.5178], ["N", "1a", 0.2618, 0.49, 0.5256], ["N", "1a", 0.2816, 0.0721, 0.0606], ["N", "1a", 0.4769, 0.3012, 0.5524], ["N", "1a", 0.4851, 0.7976, 0.5154], ["N", "1a", 0.5129, 0.0191, 0.324], ["N", "1a", 0.5205, 0.7866, 0.0185], ["N", "1a", 0.7003, 0.5104, 0.012], ["N", "1a", 0.72, 0.7672, 0.8053], ["N", "1a", 0.7611, 0.7989, 0.3323], ["N", "1a", 0.7878, 0.5335, 0.556], ["N", "1a", 0.974, 0.2637, 0.5613], ["N", "1a", 0.9777, 0.9957, 0.742]], "relaxed_in": "r²SCAN", "starting_structure": "a calculated one from the Materials Project"}, "ground_state": {"method": "r²SCAN", "program": "our DFT code", "energy_above_hull_meV_per_atom": 0, "magnetic_order": "none"}, "notes_on_the_results": {"notes": ["Aligned by the mean electrostatic potential, HSE06's valence-band top lies 0.48 eV below r²SCAN's, and its conduction-band bottom 0.22 eV above r²SCAN's, whose gap is 1.96 eV with the supercell's settings. Unless it is said below, a deep level stays put while those edges move, so its depth changes by that edge's shift.", "The formation energies and levels are from single points in our DFT code with r²SCAN, at the same k-point, on the structures that VASP relaxed: the perfect cell's and the defect's at charges of +4, +3, +2, +1 and 0. The elements' energies are our DFT code's too, as the chemical potentials are. The structures, the spins, the orbitals that decide which states count and the relaxation that follows a capture are VASP's. So are r²SCAN's own gap and band edges above.", "At a charge of +4, it has 4 N at 1.97 to 2.11 Å. At a charge of +3, with one unpaired electron and 73% of the atoms' spin on two Zr, it has 3 N at 2.07 to 2.29 Å and 3 O at 2.19 to 2.33 Å. At a charge of +2, it has 3 N at 2.08 to 2.32 Å and 3 O at 2.18 to 2.35 Å. At a charge of +1, with one unpaired electron and 63% of the atoms' spin on two Zr, it has 3 N at 2.10 to 2.31 Å and 3 O at 2.25 to 2.39 Å. At a charge of 0, with two unpaired electrons and 44% of the atoms' spin on one Zr, it has 3 N at 2.20 to 2.34 Å, 3 O at 2.26 to 2.34 Å and 1 Zr at 2.67 Å.", "From its element at 0 K, whatever else that would form, it costs 2.82 eV less.", "Where a closed shell's last filled and first empty orbitals lay close in energy and were at least partly localised, our DFT code relaxed it in r²SCAN both without spin and as a triplet. For the charge of +2, where they lay 0.79 eV apart, the triplet lies 0.16 eV higher than the closed shell. For the charge of 0, where they lay 0.35 eV apart, the triplet was then relaxed in VASP too, and there it lies 0.02 eV lower than the closed shell, and so takes its place. So the spin at 0 is unsure in r²SCAN. No state with opposed spins and no net moment was sought.", "At a charge of +3 the defect can capture a hole from the valence-band top, which frees 1.49 eV. The atoms then rearrange, by 42.3 amu^½ Å in mass-weighted distance, and give 0.50 eV to phonons, so the emission peaks at 0.99 eV. Of that relaxation, 0.14 eV is the correction for the cell's size, mostly for the ions' polarisation beyond it. The motion and its forces are only those within the cell. An atom moves by 1.5 Å or more, so that distance is too long if a like site lies nearer. By the forces that set off that motion, the phonons' mean energy is 63 meV, and so the Huang–Rhys factor is 8.0. That makes the band 0.42 eV wide at half its height in the cold, and 0.46 eV at 300 K. The two states' parabolas cross 0.49 eV up, which is the classical barrier to capture without light. Any error in HSE06's gap passes into these energies. One pair of parabolas doesn't describe so long a move, so the phonons' energy, the Huang–Rhys factor and the barrier can't be trusted. This isn't the light of a transition within Zr's own d or f shells, which wasn't calculated. In our tests in GaN, this method's emission peaks were 0.15 to 0.9 eV too low.", "Where Zr has a partly filled d or f shell, its levels are less sure, since r²SCAN misplaces such a shell. No run was made at a negative charge, since the search stops where PBEsol shows no level of the defect's own for more electrons, so such a state isn't ruled out.", "N₂ and O₂ are taken as no richer than at 1000 K and 1 bar, and all else is at 0 K. With the Fermi level near enough to the valence-band top its energy is below zero, so it would form until it had pushed the Fermi level back.", "The size correction reaches 1.9 eV, so the energy at a charge of +4 is less sure. Each charge's spin was chosen at a k-point that splits degenerate levels, and in PBEsol unless another came close there or a triplet was run as above, so a higher one may be the true one. Only its likeliest places were calculated, so a lower one may have been missed. Only the nearest neighbours are listed, so longer bonds may be left out. HSE06 often makes so wide a gap too narrow, by a few tenths of an eV or, in the widest, by over 2 eV, so levels may lie further from one edge or both than is given, and one just inside the true gap may be missed. The edges' error also passes into the formation energies of charged states, and of those with a shallow or localised carrier.", "Another form of this crystal is 2 meV per atom lower, so this one may be unstable to a distortion that this supercell can't hold.", "At some charges this defect may be lower with a carrier that traps itself beside it, since such a trap wasn't sought at every charge. So the values that this is likeliest to change aren't given, and the others are for the structures that were found."]}, "run_times": {"this_property": ["Our DFT code, r²SCAN single point (40 atoms, 3×3×3 k-mesh): 23 s on 16 vCPUs (Intel Xeon).", "Our DFT code, HSE06 single point with band energies (40 atoms, 3×3×3 k-mesh, bands at 2 k-points): 7.7 min on 32 vCPUs (Intel Xeon).", "Our DFT code, r²SCAN single point with band energies (40 atoms, 48 k-points, bands at 4 k-points): 19 s on 16 vCPUs (Intel Xeon).", "Our DFT code, r²SCAN DFPT Γ-point phonons, permittivity and Born charges with their ground state (40 atoms, 3×3×3 k-mesh, further k-points of its own for the field's response): 8.4 min on 16 vCPUs (Intel Xeon).", "pydefect, finite-size charge corrections, 19 runs: 2 to 3 s each on 4 vCPUs, summing to 42 s.", "Our DFT code, r²SCAN relaxation of a supercell's atoms, to compare its spins, 4 runs (81 atoms, 1 k-point): from 2.1 min (2 steps) to 10 min (spin-polarised, 5 steps) on 4 vCPUs (Intel Xeon), summing to 23 min.", "Our DFT code, r²SCAN single point, 6 runs (1 k-point): from 30 s (81 atoms, charged cell) to 1.9 min (81 atoms, spin-polarised, charged cell) on 4 vCPUs (Intel Xeon), summing to 7.8 min.", "Its runs, timed or not, include those on the perfect crystal, and any on an element, but not those behind its hull of competing phases."]}}